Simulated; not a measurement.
{"formula": "K3Er(SO4)3", "space_group": "Pc", "property": "orbital make-up of the electronic states", "method": {"name": "r²SCAN, with Löwdin's projections of the states", "program": "our DFT code", "known_error": "In our tests on 61 crystals, our DFT code and VASP agreed within 0.05 eV on a centre and 1 point on a share nine times in ten, but another choice of orbitals often changes a share by 10 to 60% of itself, and typically moves a centre by 0.1 eV, or by 0.3 for an early metal's d and 0.7 for a metal's p."}, "notes": ["Our DFT code projects the states on free atoms' orbitals, made orthogonal by Löwdin's method, and our own script averages over energy, so counts and shares are approximate.", "A shell's centre is the mean energy of the middle 80% of its filled states, over all its element's atoms, and its marks are the means around their 10% and 90% points. Its count includes its share of the bonds, so a formally empty shell has one too.", "What a shell has below the lowest energy that is counted, as in the 2s bands of N, O and F, is left out, so its count can be short.", "Energies are from the valence-band top, and states are counted down to −12 eV, or −17 for K 3p. A shell may have gaps between its marks, so its centre is a mean and needn't be a level. Weight in a distant band can pull a mark far out, and the centre too.", "The shares of the highest filled and the lowest empty state are means over any states that are degenerate with them. Those within 0.3 eV can differ, since a flatter band nearby can outweigh that state.", "The d shell of Er is wide enough to take in part of the neighbours' states, so its weight in the filled states can be too high.", "The remaining notes are on the crystal's structure and ground state.", "Er is calculated as trivalent, with its 4f electrons held in the core, so their moment and levels are left out. Its PAW file is pslibrary's, regenerated with an added f projector that was set by agreement with VASP.", "The gap in r²SCAN is usually too narrow, but the 4f levels that are left out, above all Pr's and Tb's, can really lie inside a wide gap, and make the real one narrower still."], "caution": "Some of these results are doubtful; see the notes after them.", "structure": {"cell": {"a": 9.19, "b": 14.648, "c": 8.982, "beta": 110.94}, "sites": [["K", "2a", 0, 0.013, 0], ["K", "2a", 0.1123, 0.4445, 0.2179], ["K", "2a", 0.1656, 0.2634, 0.9271], ["K", "2a", 0.5171, 0.487, 0.0128], ["K", "2a", 0.6176, 0.0758, 0.1751], ["K", "2a", 0.6412, 0.2634, 0.8881], ["Er", "2a", 0.3386, 0.1449, 0.4318], ["Er", "2a", 0.8469, 0.3256, 0.4729], ["S", "2a", 0.0043, 0.1936, 0.2551], ["S", "2a", 0.2624, 0.3461, 0.6301], ["S", "2a", 0.3539, 0.0456, 0.8057], ["S", "2a", 0.5062, 0.3101, 0.2686], ["S", "2a", 0.7618, 0.1552, 0.6136], ["S", "2a", 0.8363, 0.4479, 0.8189], ["O", "2a", 0.0718, 0.1436, 0.4087], ["O", "2a", 0.1015, 0.3201, 0.6206], ["O", "2a", 0.138, 0.202, 0.1978], ["O", "2a", 0.2124, -0.0028, 0.8087], ["O", "2a", 0.2566, 0.4301, 0.5405], ["O", "2a", 0.3271, 0.2705, 0.5614], ["O", "2a", 0.3398, 0.0571, 0.6375], ["O", "2a", 0.3573, 0.3565, 0.7998], ["O", "2a", 0.3788, 0.3714, 0.1816], ["O", "2a", 0.3805, 0.1323, 0.8907], ["O", "2a", 0.4455, 0.2159, 0.2705], ["O", "2a", 0.4844, 0.0198, 0.3837], ["O", "2a", 0.5866, 0.3423, 0.4359], ["O", "2a", 0.5986, 0.156, 0.6086], ["O", "2a", 0.6297, 0.3071, 0.1978], ["O", "2a", 0.6739, 0.4371, 0.8074], ["O", "2a", 0.7687, 0.1674, 0.4511], ["O", "2a", 0.8375, 0.07, 0.6866], ["O", "2a", 0.8442, 0.237, 0.7037], ["O", "2a", 0.8485, 0.4348, 0.6586], ["O", "2a", 0.8748, 0.1448, 0.1376], ["O", "2a", 0.8874, 0.4559, 0.3653], ["O", "2a", 0.9404, 0.3847, 0.9345], ["O", "2a", 0.9541, 0.2854, 0.2848]], "relaxed_in": "r²SCAN", "starting_structure": "a calculated one from the Materials Project"}, "values": {"filled_shells": {"K 3p": {"electrons_per_atom": 6.0, "centre_eV": -10.99, "lower_mark_eV": -11.2, "upper_mark_eV": -10.7}, "Er 5d": {"electrons_per_atom": 1.2, "centre_eV": -4.01, "lower_mark_eV": -7.7, "upper_mark_eV": -0.8}, "S 3p": {"electrons_per_atom": 1.2, "centre_eV": -5.97, "lower_mark_eV": -6.5, "upper_mark_eV": -4.2}, "O 2p": {"electrons_per_atom": 4.9, "centre_eV": -2.68, "lower_mark_eV": -6.5, "upper_mark_eV": -0.3}}, "shares_within_0.3_eV_of_the_valence_band_top_percent": {"O 2p": 98, "the rest": 1}, "shares_within_0.3_eV_of_the_conduction_band_bottom_percent": {"Er 5d": 10, "O 2p": 4, "the rest": 86}, "shares_of_the_highest_filled_state_percent": {"O 2p": 99, "the rest": 1}, "shares_of_the_lowest_empty_state_percent": {"Er 5d": 5, "O 2p": 2, "the rest": 93}}, "ground_state": {"method": "r²SCAN", "program": "our DFT code", "energy_above_hull_meV_per_atom": 0, "magnetic_order_without_4f_moments": "none"}, "notes_on_the_results": {"notes": ["The highest energy at which K 3p holds most of the states is −10.65 eV, and the next band begins 1.40 eV above that.", "The rest of the states lies in shells that aren't named, such as most elements' outer s, or in no orbital, as between the atoms. At the conduction-band bottom it is so large that the named shells are a poor description. Most metals' empty p shells aren't projected on, so their neighbours' counts and shares take in part of that weight."]}, "run_times": {"this_property": ["Our DFT code, r²SCAN single point with density of states (76 atoms, 3×3×3 k-mesh, 196-point k-mesh for the density of states): 28 min on 16 vCPUs (Intel Xeon)."]}}